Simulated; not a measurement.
{"series": "Loss of SH from MCl(SH) as a radical, in the gas", "what_changes": "the central atom, M", "about": "These values are gathered from the members' own records, and the series may have further members that aren't given here. A pair of members is compared in the methods that have both. The methods disagree on it if two put it in opposite orders, each by more than any stated margin, and it's otherwise too close to tell if one is within that margin. Signs are counted likewise. A percentage is null where the mean size is within the margin. Agreement between methods doesn't show that they're right.", "quantities": [{"quantity": "the reaction's enthalpy at 298 K, in kJ/mol", "methods_and_checks": ["Single points, in Gaussian bases, on PBE0-D3(BJ) structures, with shared vibrational and spin–orbit terms. CCSD(T) is in a triple-zeta basis, with MP2's correction to quadruple zeta. A member may never have been made. The check that follows covers only the members that are marked as within it. On 36 measured main-group bond enthalpies (nearly all to H, halogens or alkyls, and none of them to Ga or In), ωB97M-V is off by a mean of 10 kJ/mol (3.1%), and passes the marks that were set beforehand."], "members": [{"member": "MgCl(SH)", "ωB97M-V": 351.9, "PBE0-D3(BJ)": 334.3, "r²SCAN-D4": 334.8, "ωB97M(2)": 334.0, "CCSD(T)": 343.0}, {"member": "ZnCl(SH)", "ωB97M-V": 349.7, "PBE0-D3(BJ)": 342.0, "r²SCAN-D4": 342.4, "ωB97M(2)": 350.3, "CCSD(T)": 354.3}, {"member": "SeCl(SH)", "ωB97M-V": 233.2, "PBE0-D3(BJ)": 242.1, "r²SCAN-D4": 239.4, "ωB97M(2)": 237.7, "CCSD(T)": 230.3}, {"member": "TeCl(SH)", "note": "TeCl has a degenerate ground state, whose spin–orbit lowering (about 22 kJ/mol to first order) is treated only roughly, and may be missed in part or wholly. Every method shares that error.", "ωB97M-V": 215.9, "PBE0-D3(BJ)": 225.3, "r²SCAN-D4": 221.0, "ωB97M(2)": 221.3, "CCSD(T)": 215.0}], "agreement": {"margin": 4.0, "all methods": {"on_each_member's_sign": {"agree": 4, "disagree": 0}, "on_each_pair's_order": {"agree": 5, "disagree": 0, "too_close_to_tell": 1}}, "PBE0-D3(BJ) against ωB97M-V": {"on_each_member's_sign": {"agree": 4, "disagree": 0}, "on_each_pair's_order": {"agree": 5, "disagree": 0, "too_close_to_tell": 1}, "mean_difference": -1.75, "mean_absolute_difference_as_percent_of_the_mean_size": 3.8, "mean_absolute_difference_in_changes_between_members_as_percent_of_their_mean_size": 18.6}, "r²SCAN-D4 against ωB97M-V": {"on_each_member's_sign": {"agree": 4, "disagree": 0}, "on_each_pair's_order": {"agree": 5, "disagree": 0, "too_close_to_tell": 1}, "mean_difference": -3.27, "mean_absolute_difference_as_percent_of_the_mean_size": 3.1, "mean_absolute_difference_in_changes_between_members_as_percent_of_their_mean_size": 15.7}, "ωB97M(2) against ωB97M-V": {"on_each_member's_sign": {"agree": 4, "disagree": 0}, "on_each_pair's_order": {"agree": 5, "disagree": 0, "too_close_to_tell": 1}, "mean_difference": -1.85, "mean_absolute_difference_as_percent_of_the_mean_size": 2.5, "mean_absolute_difference_in_changes_between_members_as_percent_of_their_mean_size": 14.1}, "CCSD(T) against ωB97M-V": {"on_each_member's_sign": {"agree": 4, "disagree": 0}, "on_each_pair's_order": {"agree": 5, "disagree": 0, "too_close_to_tell": 1}, "mean_difference": -2.02, "mean_absolute_difference_as_percent_of_the_mean_size": 1.5, "mean_absolute_difference_in_changes_between_members_as_percent_of_their_mean_size": 8.1}}}, {"quantity": "the length of the bond that breaks, in Å", "methods_and_checks": ["Relaxed in PBE0-D3(BJ), in the DFT code. On 33 measured gas-phase bond lengths, PBE0-D3(BJ) is off by a mean of 0.009 Å (0.5%), and passes the marks that were set beforehand."], "members": [{"member": "MgCl(SH)", "PBE0-D3(BJ)": 2.276}, {"member": "ZnCl(SH)", "PBE0-D3(BJ)": 2.135}, {"member": "SeCl(SH)", "PBE0-D3(BJ)": 2.148}, {"member": "TeCl(SH)", "PBE0-D3(BJ)": 2.345}]}]}